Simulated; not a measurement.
{"formula": "FePt", "space_group": "P4/mmm", "property": "relaxed structure and ground state", "method": {"name": "PBE", "program": "VASP 6.6.1", "in_general": "The crystal is relaxed with density functional theory in VASP, a plane-wave PAW code, using PBE, a GGA functional, with spin. DFT starts from a learned potential's guess (PET-MAD or PET-OMat) where that lies near the starting structure, and from the starting structure too where the guess goes far. A few collinear magnetic orders are tried wherever a moment survives, and the relaxation keeps the starting symmetry unless such an order lowers it. All this is at 0 K, for perfectly ordered crystals, without zero-point energy, spin–orbit coupling, a Hubbard U or long-range dispersion forces. VASP gives the energies, forces and stresses, and our own optimiser moves the atoms and the cell, with the stress corrected for the finite cutoff."}, "caution": "Some of these results are doubtful; see the notes after them.", "structure": {"cell": {"a": 2.729, "c": 3.764}, "sites": [["Fe", "1a", 0, 0, 0], ["Pt", "1d", 0.5, 0.5, 0.5]], "relaxed_in": "PBE", "starting_structure": "a measured one from the Crystallography Open Database", "before_relaxation": {"space_group": "P4/mmm", "cell": {"a": 2.722, "c": 3.7}, "sites": [["Fe", "1a", 0, 0, 0], ["Pt", "1d", 0.5, 0.5, 0.5]]}}, "values": {"volume_Å3_per_atom": 14.01, "density_g_per_cm3": 14.87, "formation_energy_eV_per_atom": -0.23, "band_gap_eV": 0.0, "magnetic_order": "ferromagnetic", "net_spin_moment_μB_per_formula_unit": 3.28, "largest_atomic_spin_moment_μB": 2.97}, "measured": ["Measured at an unlisted temperature: a = 2.722 Å and c = 3.700 Å (Yuasa et al., Journal of the Physical Society of Japan 63, 3129, 1994; COD 1540807). The relaxed volume is 2.2% larger."], "notes_on_the_results": {"notes": ["Relaxed FePt: space group P4/mmm, 2 atoms in the primitive cell, 14.01 Å³ per atom, 14.87 g/cm³", "Neighbours: Fe has 8 Pt at 2.70 Å and 4 Fe at 2.73 Å [cuboctahedron]. Pt has 8 Fe at 2.70 Å and 4 Pt at 2.73 Å [cuboctahedron].", "Formation energy: −0.230 eV per atom, from ferromagnetic bcc Fe (space group Im-3m) and fcc Pt (space group Fm-3m).", "Magnetism: undecided, since the lowest states are too close to rank with confidence. One has opposed spins and no net moment, and the results here are for another, which is ferromagnetic, with a net moment of 3.28 μB per formula unit (μ₀M = 1.365 T). The moments within atomic spheres, whose radii are about 0.4 of each atom's shortest bond and so grow with it, are Fe 2.97, Pt 0.38 μB.", "This is the lowest state found from ten collinear starts. On the structure relaxed from parallel spins, rougher runs with fewer k-points give the states these energies in meV per Fe, by the share of Fe–Fe pairs that are opposed: parallel, 0; none at 2.73 Å, all at 3.77 Å and none at 3.86 Å, +9.6; half at 2.73 Å, none at 3.77 Å and all at 3.86 Å, +27; 1/4 at 2.73 Å, none at 3.77 Å and half at 3.86 Å, +39; all at 2.73 Å, all at 3.77 Å and none at 3.86 Å, +69. With each relaxed and with the full k-points, the best other state lies 2.8 meV per Fe higher. The list leaves out further states, from +109 up.", "Band gap (PBE): none, so it is a metal. The density of states at the Fermi level, averaged over about 0.1 eV, is 0.66 per eV per atom. Its spin polarisation is 40%, in favour of the minority spin."]}, "run_times": {"this_calculation": ["VASP, PBE single point, 15 runs (light settings): from 10 s (2 atoms, 1,372 k-points) to 1.7 min (8 atoms, 360 k-points, spin-polarised) on 16 vCPUs, summing to 9.0 min.", "The learned potential PET-OMat, finite-difference Hessian to precondition DFT's relaxation, 5 runs: from 8 s to 10 s (both of those: 4 atoms) on 4 vCPUs (AMD EPYC), summing to 47 s.", "VASP, PBE relaxation, 5 runs (spin-polarised): from 54 s (4 atoms, 324 k-points, 3 steps) to 2.3 min (4 atoms, 1,936 k-points, 2 steps) on 16 vCPUs, summing to 7.3 min.", "VASP, PBE single point with band energies (2 atoms, 3,872 k-points, bands at 343 k-points, spin-polarised): 62 s on 16 vCPUs (AMD EPYC).", "Together these used 4.7 vCPU-hours."]}}